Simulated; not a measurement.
{"formula": "Ba2Ir2Sn", "space_group": "C2/c", "property": "Mössbauer parameters", "of": {"nucleus": "119Sn"}, "method": {"name": "r²SCAN", "program": "dft", "known_error": "In our tests its isomer shifts missed 27 measured ones by 0.12 mm/s on average, and its splittings were typically a quarter off, and too large for tin(II)."}, "notes": ["The parameters are for atoms at rest. Velocities are for the γ ray of 23.87 keV. The splitting has the sign of eQVzz, for the excited level's tabulated quadrupole moment Q of −132 mb (Stone, IAEA, INDC(NDS)-0833, 2021).", "The isomer shift is against CaSnO₃ or SnO₂, from the density at the nucleus by a straight line that is fitted to the measured shifts of 27 sites. How well it ranks similar crystals hasn't been tested.", "Spin–orbit coupling is left out, which can move the gradients at and beside Ir and Sn. In our tests it moved some heavy elements' by next to nothing, and Bi's in Bi₂Se₃ by over half."], "values": {"sites": {"Sn": {"isomer_shift_mm_per_s": 1.79, "quadrupole_splitting_mm_per_s": 0.95, "Vzz_1e21_V_per_m2": -11.4, "asymmetry": 0.07, "Vzz_axis": "at 24° to its shortest bond (to Ir)"}}}, "structure": {"cell": {"a": 10.336, "b": 6.524, "c": 8.2, "beta": 101.9}, "sites": [["Ba", "8f", 0.144, 0.1331, 0.1384], ["Ir", "8f", 0.1463, 0.3461, 0.5071], ["Sn", "4e", 0, 0.583, 0.25]], "relaxed_in": "r²SCAN", "starting_structure": "a calculated one from the Alexandria database"}, "ground_state": {"method": "r²SCAN", "program": "dft", "energy_above_hull_meV_per_atom": 98, "magnetic_order": "none"}, "notes_on_the_results": {"notes": ["By Löwdin's projections, Sn's valence shell holds 1.37 s and 2.77 p electrons, of which the p orbital along the axis of Vzz holds 1.00 electrons, and the two across it 0.88 each on average. These counts move charge from anions to cations, so they compare only between sites with like neighbours, and to about 0.03 electron. In our tests an imbalance of under 0.2 electron followed the gradient poorly. In a few test crystals an s electron was worth about +3.6 mm/s of shift, and a p electron −0.4.", "The remaining notes are on the crystal's structure and ground state.", "Spin–orbit coupling takes the ground state's density of states at the Fermi level from 0.21 to 0.15 per eV per atom."]}, "run_times": {"this_property": ["r²SCAN single point with electric field gradients, 2 runs (10 atoms): 18 s (672 k-points) and 47 s (1,568 k-points) on 16 vCPUs (AMD EPYC).", "r²SCAN single point (10 atoms, 300 k-points): 15 s on 16 vCPUs (AMD EPYC).", "Together these used 21 vCPU-minutes."]}}